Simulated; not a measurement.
{"material": "amorphous Zr₄₈Ta₄₂Hf₁₀ oxide", "nominal_atomic_percent": {"Hf": 3.12, "O": 68.85, "Ta": 13.08, "Zr": 14.95}, "how_its_cells_were_made": "The learned potential PET-MAD-S 1.6 cooled 6 melts of about 100 atoms (starting temperature 4100 to 4500 K) at 90 to 99 K/ps, with its pressure corrected to DFT's, to 45% of their starting temperature, and then to 300 K in a few ps. VASP, in r²SCAN+rVV10 without spin, then relaxed each glass's atoms and volume at 0 K. Springs kept the hot anions from pairing. So fast a quench leaves more disorder than a real glass has, and the composition may really crystallise or unmix.", "cell": "Number 1 of 6. One cell's values scatter about the glass's.", "atoms_in_the_cell": {"Hf": 3, "O": 71, "Ta": 14, "Zr": 15}, "structure": {"method": "A learned potential's quench, last relaxed in r²SCAN+rVV10 by our DFT code.", "cubic_cell_side_angstrom": 10.806, "positions_angstrom": {"Hf": [[1.24, 7.05, 1.37], [5.3, 10.25, 8.07], [7.3, 9.99, 4.73]], "O": [[2.94, 7.33, 10.71], [6.89, 0.37, 8.89], [0.77, 3.51, 2.75], [9.03, 0.02, 5.66], [8.14, 6.05, 8.68], [7.65, 2.34, 6.73], [0.94, 8.71, 7.89], [5.53, 3.32, 4.26], [9.87, 10.41, 0.19], [5.51, 4.52, 1.28], [4.27, 6.74, 2.29], [6.0, 8.68, 3.77], [5.64, 6.86, 7.05], [2.58, 9.1, 1.67], [7.82, 7.64, 1.92], [8.19, 8.42, 5.59], [3.72, 1.73, 0.85], [0.87, 5.41, 5.63], [3.89, 5.79, 4.95], [1.35, 0.17, 4.53], [5.55, 6.42, 10.15], [0.74, 2.51, 5.7], [3.24, 8.58, 4.41], [9.55, 5.96, 3.89], [7.79, 5.65, 6.13], [6.56, 8.69, 8.88], [8.19, 3.47, 9.48], [6.0, 10.51, 6.2], [4.91, 1.52, 7.84], [8.18, 3.81, 2.32], [8.83, 8.02, 10.42], [3.57, 5.7, 8.76], [0.07, 2.68, 8.34], [5.11, 8.84, 0.93], [10.28, 0.93, 2.52], [9.81, 7.1, 6.92], [1.84, 10.22, 10.33], [0.02, 8.88, 1.97], [3.27, 10.34, 6.73], [0.52, 7.33, 10.24], [10.13, 6.28, 1.38], [2.11, 5.14, 1.03], [0.65, 8.21, 5.15], [4.5, 0.05, 9.98], [2.76, 6.95, 6.8], [0.69, 5.51, 8.45], [3.11, 3.95, 6.88], [9.33, 0.97, 8.85], [5.69, 4.09, 6.96], [9.43, 2.32, 4.38], [7.43, 9.84, 0.4], [4.22, 10.57, 3.14], [8.88, 9.17, 8.01], [1.97, 1.36, 2.48], [10.42, 4.2, 10.58], [3.06, 3.57, 10.32], [6.71, 1.14, 4.12], [3.96, 1.45, 4.92], [3.52, 3.5, 2.66], [3.53, 8.9, 8.8], [0.78, 1.88, 0.3], [9.61, 4.04, 6.73], [6.39, 2.05, 1.67], [5.66, 3.2, 9.92], [7.85, 5.44, 0.43], [0.29, 0.2, 7.06], [6.82, 5.82, 3.42], [2.51, 1.58, 8.75], [8.28, 10.24, 2.87], [8.58, 2.07, 0.61], [1.69, 6.52, 3.22]], "Ta": [[8.39, 5.71, 2.4], [8.97, 9.14, 1.47], [3.1, 10.57, 4.86], [10.03, 2.46, 10.08], [4.47, 8.55, 2.81], [8.35, 10.23, 9.49], [4.27, 5.56, 6.92], [2.17, 3.14, 1.31], [3.51, 9.26, 10.7], [9.68, 5.7, 5.73], [4.1, 1.98, 9.67], [7.08, 3.52, 0.4], [0.51, 2.0, 3.82], [2.0, 6.95, 4.97]], "Zr": [[8.27, 1.7, 2.76], [4.03, 5.41, 10.8], [1.83, 10.53, 8.2], [10.19, 9.2, 6.43], [1.94, 7.12, 8.74], [9.79, 6.05, 10.03], [5.73, 2.1, 5.97], [0.91, 10.73, 1.34], [9.69, 1.73, 6.62], [5.01, 5.03, 3.34], [4.75, 1.79, 2.82], [6.81, 7.7, 10.77], [7.57, 7.49, 7.32], [1.2, 3.95, 7.21], [7.6, 4.2, 7.64]]}}, "density": {"method": "The volume that VASP's r²SCAN+rVV10 gave after the learned potential's quench.", "known_error": "It was 4% from the measured density (root mean square) in 45 oxide glasses and dense films.", "g_per_cm3": 7.33}, "thermal_conductivity": {"method": "Calculated by the harmonic theory of Allen and Feldman, in r²SCAN+rVV10 without spin, by our plane-wave PAW DFT code. That relaxed the cell's atoms again at its volume, to 0.003 eV/Å, and found its force constants by perturbation theory, at 500 eV and Γ. They were interpolated to 4×4×4 wavevectors, with the long-ranged forces of the Born charges. A mode's diffusivity sums its couplings to the others by the heat flux, and we gave that sum's delta function a Gaussian's standard deviation of 1.1 meV, which is four spacings of the lower half of the modes. The modes have Bose–Einstein statistics, and the structure is frozen at every temperature. Anharmonicity, the long free paths of sound waves, any electrons' heat and a film's interfaces are left out.", "known_error": "It usually reads low, and it failed its check on films. For about 55 bulk oxide glasses at room temperature, it gave a median 0.8 of the measured value, and 0.65 to 1.1 for eight in ten. About a quarter of those were measured as diffusivities, which we multiplied by our own heat capacities. For 19 oxide and nitride films the median was 0.8 too, but that range was 0.5 to 1.6, and it predicted the changes between one laboratory's films no better than assuming none. In–Zn and In–Ga–Zn oxides read 0.45 to 0.75, and no oxide of Hf or Zr could be checked. Other temperatures are nearly unchecked, and the cold values can be much lower still, as Si₃N₄'s was at 100 K.", "at_300_k_w_per_m_k": 0.923, "along_x_y_and_z_at_300_k_w_per_m_k": [0.947, 0.887, 0.936], "by_temperature_w_per_m_k": {"100 K": 0.431, "150 K": 0.615, "200 K": 0.752, "250 K": 0.852, "300 K": 0.923, "400 K": 1.01, "500 K": 1.06, "600 K": 1.09}}, "dielectric_response": {"method": "Perturbation theory in r²SCAN+rVV10 by our DFT code, on a shifted 2×2×2 mesh, with the ions' part from the harmonic modes at Γ. One soft mode can dominate that part in a cell.", "known_error": "These weren't themselves checked against measurements. In 356 oxide cells both constants were a median 2% above those of a method in VASP, whose static constant erred by about 25% against measured oxides. That one was 1.6 to 1.8 times too high for five of nine films with much La or Zr, and only 0.4 to 0.6 of the four highest measured constants, those of Nb₂O₅, SrTa₂O₆, LaLuO₃ and a bismuth borate.", "electronic_dielectric_constant": 4.79, "static_dielectric_constant": 26.0, "mean_born_charges_e": {"Hf": 5.67, "O": -2.58, "Ta": 6.08, "Zr": 5.4}}, "run_times": ["r²SCAN+rVV10 relaxation, perturbation theory with a field and Allen–Feldman sums in our DFT code (103 atoms): 660 s on 16 vCPUs (AMD EPYC)."]}